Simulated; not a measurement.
{"formula": "Ca2Ni7GaP3", "space_group": "I-4m2", "property": "electric field gradients and quadrupole couplings", "method": {"name": "r²SCAN", "program": "dft", "known_error": "In our tests on 74 crystals, 83 quadrupole couplings of various elements lay typically 10% from the measured ones, and within 25% four times in five, though small ones can be far off."}, "caution": "Some of these results are doubtful; see the notes after them.", "structure": {"cell": {"a": 3.883, "c": 23.681}, "sites": [["Ca", "4e", 0, 0, 0.3397], ["Ni", "2a", 0, 0, 0], ["Ni", "4e", 0, 0, 0.2083], ["Ni", "4f", 0, 0.5, 0.0637], ["Ni", "4f", 0, 0.5, 0.5644], ["Ga", "2b", 0, 0, 0.5], ["P", "2c", 0, 0.5, 0.25], ["P", "4e", 0, 0, 0.1138]], "relaxed_in": "r²SCAN", "starting_structure": "a guess, made by putting other elements into a structure that a learned potential had relaxed, and scaling its cell"}, "values": {"sites": null}, "ground_state": {"method": "r²SCAN", "program": "dft", "energy_above_hull_meV_per_atom": 4, "magnetic_order": "none"}, "notes_on_the_results": {"notes": ["The gradients are for atoms at rest. Vzz is the tensor's principal value of largest size, in 10²¹ V/m², and η its asymmetry. C_Q is the size of eQVzz/h, for ⁶⁹Ga, which has spin 3/2 and Q = +171 mb (Stone, IAEA, INDC(NDS)-0833, 2021). A site's number counts its element's sites in the structure's order. None is given as a value, since a gradient at Ga didn't settle.", "The gradient at Ga didn't settle, since its Vzz of about 0.00 changes by 0.10 on a coarser mesh of k-points.", "Vzz at other sites: Ca +1.15, Ni1 +0.31, Ni2 −2.00 (with η = 0.87, so of unsure sign), Ni3 −0.86, Ni4 +1.46, P1 +2.74, P2 +0.52.", "At another element's site that isn't called unsure, a coarser mesh of k-points may change the gradient by up to a quarter, or by 0.04 × 10²¹ V/m² where it is small."]}, "run_times": {"this_property": ["r²SCAN single point with electric field gradients (13 atoms, 1,024 k-points): 33 s on 16 vCPUs (AMD EPYC).", "r²SCAN single point with electric field gradients (13 atoms, 675 k-points): 60 s on 4 vCPUs (AMD EPYC).", "Together these used 13 vCPU-minutes."]}}